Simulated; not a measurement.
{"material": "amorphous SiO₂/largely crystalline HfO₂ with an oxide layer of 50% P and 50% Y", "family": "dipole layers between amorphous silica and largely crystalline hafnia", "design": {"dopant": "P", "codopant": "Y", "share": 50}, "added_cations_1e14_per_cm2": {"P": 3.63, "Y": 3.63}, "method": "Learned potentials made this structure. NEP89 quenched the two films, and PET-MAD relaxed them, and then, with every mass set to 25 u, melted the middle of the stack at 5000 K, held it at 3200 K for 4.5 ps, cooled it to 1400 K in 9 ps and then to 100 K, and relaxed it. r²SCAN at 500 eV (PAW, Γ point, dipole correction) then relaxed it for up to 12 steps, towards 0.12 eV/Å. Atoms tagged 0 stayed where the potentials put them, and those tagged 2 moved as one body. A threshold shift is the vacuum step of a blank, which is the same stack with a layer of HfO₂, less this stack's. In trials with P alone, no chain of bonds joined the silica to the hafnia in 3 of 16 cells. The shift of such a cell is that of two separate faces with the oxide between them, and not of a bonded gate stack.", "check_against_measurements": "This method missed its check: for six elements, differences between mean shifts were 0.32 V off, where 0.25 was allowed and predicting no change gives 0.44. That supports a large change's direction, and not its size. The other quantities are unchecked. No measured shift was compared for P. Measured with Y alone, in other stacks: −0.14 V for 0.1 nm of its oxide, and −0.22 V for 0.7 nm (Zheng et al., IEEE Transactions on Electron Devices, 2022).", "limits": "There is no silicon channel, gate metal or fixed charge, and the layer was put at the interface by hand. The potentials have no explicit long-range electrostatics. PET-MAD's energies favour large dipoles more than r²SCAN's do, so it probably exaggerates differences between layers. The slab's free faces can set its gap.", "note": "This is one small glass. Its step scatters by about 0.8 V from glass to glass, so only the mean of many is a prediction. A state's shares are as the DFT code divides it among the atoms, and another division would give other shares.", "caution": "Some of these results are doubtful; see the notes after them.", "zero_of_the_shifts": "The blank only adds HfO₂ to HfO₂, which should shift nothing, yet its vacuum step lies 0.26 ± 0.05 V from that of the stack with no layer, for an unknown cause. So the zero of these shifts is unsure by about that much, and those from the blank were mostly more negative than the measured ones.", "threshold_shift_of_all_cells_V": {"mean": -0.352, "standard_error": 0.103, "cells": 126, "mean_from_the_stack_with_no_layer": -0.091}, "r2SCAN": {"vacuum_step_hafnia_less_silica_eV": -0.567, "slab_gap_eV": 4.201, "highest_filled_state_shares": {"Si": 0.0, "O": 0.94, "Hf": 0.06, "Y": 0.0, "P": 0.0}, "lowest_empty_state_shares": {"Si": 0.0, "O": 0.39, "Hf": 0.61, "Y": 0.0, "P": 0.0}, "threshold_shift_V": -1.525, "largest_force_left_eV_per_angstrom": 0.09, "dopants": {"P": {"effective_coordination_number": 3.96, "oxygen_bond_angstrom": 1.543, "share_of_its_oxygens_on_Si": 0.12, "share_of_its_oxygens_on_Hf": 0.44}, "Y": {"effective_coordination_number": 5.15, "oxygen_bond_angstrom": 2.259, "share_of_its_oxygens_on_Si": 0.26, "share_of_its_oxygens_on_Hf": 0.47}}, "Si_O_Si_bridges": 44, "oxygens_on_one_Si": 8, "O_O_bonds": 0}, "structure_from_the_learned_potentials": {"cell_angstrom": [10.5, 10.5, 30.0], "elements": "Si O Si Si Si O O O O Si O O Si O O O O O Si O O Si O O Si Si O Si O Si O O O O Si O O Si O Si O O O Si Si O Si Si Si O Si O O O Si O O O O O O O O Si O O O O O Si O O O Hf Hf Hf Hf Hf Hf O Hf O Hf O O O O O Hf Hf O O O O Hf O O O Hf O O O O O Hf O O O O Hf Hf Hf Hf O O O O O O O O Hf O Hf O O O Hf O O O O Hf O O O O Hf O Hf O O Hf O Y O O P P O O P O P O O Y O O O O Y O O O O Y O", "tags": "111101100011101111100011001001100010010001111001001111000110010000110111121221211111212122211222211112121211212212112211112112211122112222221222111111111111111111111111", "positions_angstrom": [[8.771, 8.868, 11.938], [9.48, 10.312, 11.892], [5.874, 8.895, 11.083], [2.601, 7.82, 9.467], [8.864, 7.868, 6.461], [10.1, 2.383, 11.969], [1.893, 7.261, 10.822], [5.533, 2.681, 6.798], [7.373, 4.471, 6.158], [2.384, 2.802, 9.014], [0.741, 0.331, 16.282], [9.268, 4.135, 10.395], [4.846, 6.098, 11.778], [10.433, 10.126, 8.689], [3.178, 9.351, 9.517], [8.767, 1.286, 9.901], [8.968, 8.061, 10.532], [3.255, 1.587, 9.77], [7.857, 7.515, 9.471], [9.747, 3.645, 5.509], [7.304, 3.575, 8.602], [9.928, 2.061, 5.89], [4.827, 7.777, 11.685], [7.406, 7.711, 19.708], [4.35, 5.27, 8.918], [6.373, 3.944, 7.309], [1.144, 9.636, 13.924], [0.784, 9.171, 7.677], [3.167, 4.187, 8.799], [1.808, 6.189, 12.045], [0.838, 4.903, 11.798], [6.188, 0.344, 5.78], [8.029, 0.079, 7.625], [1.421, 7.861, 8.363], [0.13, 3.635, 11.071], [2.064, 2.247, 7.551], [4.922, 0.519, 8.132], [6.562, 1.403, 13.667], [10.311, 8.581, 6.54], [8.949, 4.845, 6.291], [3.718, 6.763, 8.998], [9.494, 8.134, 13.186], [7.147, 8.992, 12.103], [8.454, 4.602, 9.123], [4.11, 0.21, 9.518], [1.906, 10.106, 6.994], [2.13, 1.106, 6.417], [8.94, 1.297, 11.538], [5.07, 1.144, 6.632], [5.334, 5.141, 7.65], [1.692, 0.262, 14.956], [3.231, 10.423, 15.356], [5.931, 10.461, 14.015], [7.702, 5.933, 9.621], [7.746, 10.481, 6.019], [3.649, 1.097, 5.834], [9.071, 6.394, 5.786], [5.09, 5.254, 10.39], [5.167, 10.319, 10.725], [9.815, 1.931, 7.519], [0.899, 1.515, 5.419], [5.456, 2.548, 13.624], [9.45, 4.824, 7.848], [9.256, 0.728, 8.457], [8.181, 7.773, 7.946], [7.981, 8.925, 5.579], [3.327, 5.658, 12.286], [7.561, 1.513, 12.349], [8.751, 1.072, 5.302], [0.4, 8.172, 14.008], [6.448, 8.259, 9.715], [1.105, 3.063, 9.925], [2.224, 8.981, 20.872], [7.064, 9.139, 24.269], [4.288, 0.843, 16.938], [8.814, 6.554, 23.17], [5.311, 1.303, 23.167], [3.421, 5.582, 20.367], [5.311, 6.552, 23.171], [8.459, 1.063, 21.062], [6.99, 1.836, 20.044], [7.965, 10.35, 16.51], [0.176, 2.049, 17.948], [5.245, 6.212, 21.034], [1.81, 10.434, 24.638], [9.153, 7.975, 17.634], [0.066, 5.146, 22.691], [10.255, 5.613, 18.802], [0.063, 9.141, 24.27], [1.811, 6.553, 23.174], [0.059, 10.395, 22.686], [2.056, 3.901, 20.609], [3.943, 0.555, 18.881], [3.56, 10.39, 22.683], [0.062, 3.889, 24.272], [7.063, 2.416, 22.88], [1.81, 2.739, 24.695], [7.282, 3.73, 19.83], [6.898, 5.608, 20.123], [3.919, 7.146, 16.111], [10.211, 3.02, 19.555], [8.813, 7.99, 24.697], [2.13, 2.24, 18.262], [5.311, 10.431, 24.64], [7.324, 9.431, 20.866], [0.063, 7.672, 22.879], [0.604, 8.375, 19.213], [0.045, 0.21, 18.741], [8.81, 10.432, 24.644], [3.837, 9.989, 20.665], [8.813, 1.304, 23.169], [3.562, 9.139, 24.268], [0.553, 9.951, 20.597], [1.812, 7.993, 24.698], [5.221, 1.398, 20.994], [9.295, 8.892, 20.936], [7.064, 10.389, 22.684], [3.561, 7.665, 22.882], [5.39, 8.932, 20.973], [5.218, 9.618, 16.805], [1.335, 7.016, 13.351], [3.178, 2.428, 19.869], [0.062, 2.423, 22.877], [0.369, 9.092, 17.342], [2.327, 4.247, 14.451], [7.063, 7.666, 22.88], [8.809, 5.181, 24.641], [9.468, 7.356, 19.537], [7.008, 10.453, 19.192], [1.598, 6.27, 21.011], [5.312, 2.739, 24.694], [3.558, 5.138, 22.688], [0.2, 4.671, 20.569], [4.379, 3.994, 19.591], [7.06, 5.14, 22.686], [3.561, 2.416, 22.88], [5.31, 5.18, 24.644], [3.561, 3.888, 24.271], [8.814, 2.74, 24.697], [1.809, 1.305, 23.166], [1.989, 1.066, 20.994], [5.312, 7.99, 24.694], [7.062, 3.887, 24.269], [1.812, 5.182, 24.65], [7.013, 8.707, 17.664], [6.183, 1.66, 17.015], [7.625, 1.79, 14.95], [6.884, 5.844, 16.489], [2.979, 7.144, 17.313], [1.912, 6.078, 17.11], [5.744, 5.694, 13.012], [2.03, 3.049, 15.308], [8.65, 2.132, 17.237], [7.619, 1.33, 16.431], [3.632, 6.852, 18.698], [6.639, 7.294, 15.916], [4.642, 4.334, 14.309], [0.192, 7.814, 15.573], [2.323, 8.566, 17.336], [5.858, 4.856, 16.001], [3.358, 2.62, 15.987], [10.411, 5.655, 16.573], [6.77, 6.005, 18.049], [1.607, 1.819, 14.396], [8.309, 5.416, 16.15], [8.832, 5.95, 20.97], [4.999, 8.722, 14.901], [0.809, 3.369, 16.244]]}, "structure_after_r2SCAN": {"cell_angstrom": [10.5, 10.5, 30.0], "elements": "Si O Si Si Si O O O O Si O O Si O O O O O Si O O Si O O Si Si O Si O Si O O O O Si O O Si O Si O O O Si Si O Si Si Si O Si O O O Si O O O O O O O O Si O O O O O Si O O O Hf Hf Hf Hf Hf Hf O Hf O Hf O O O O O Hf Hf O O O O Hf O O O Hf O O O O O Hf O O O O Hf Hf Hf Hf O O O O O O O O Hf O Hf O O O Hf O O O O Hf O O O O Hf O Hf O O Hf O Y O O P P O O P O P O O Y O O O O Y O O O O Y O", "tags": "111101100011101111100011001001100010010001111001001111000110010000110111121221211111212122211222211112121211212212112211112112211122112222221222111111111111111111111111", "positions_angstrom": [[8.709, 8.818, 11.979], [9.404, 10.256, 11.929], [5.83, 8.91, 11.044], [2.605, 7.829, 9.458], [8.864, 7.868, 6.461], [10.102, 2.308, 11.94], [1.875, 7.242, 10.786], [5.533, 2.681, 6.798], [7.373, 4.471, 6.158], [2.384, 2.802, 9.014], [1.101, 0.058, 15.919], [9.243, 4.081, 10.387], [4.832, 6.146, 11.749], [10.433, 10.126, 8.689], [3.183, 9.362, 9.514], [8.756, 1.247, 9.899], [8.903, 8.069, 10.551], [3.27, 1.609, 9.775], [7.841, 7.509, 9.463], [9.747, 3.645, 5.509], [7.304, 3.575, 8.602], [9.928, 2.061, 5.89], [4.748, 7.825, 11.605], [7.924, 7.448, 19.412], [4.35, 5.27, 8.918], [6.373, 3.944, 7.309], [1.182, 9.34, 13.569], [0.784, 9.171, 7.677], [3.167, 4.187, 8.799], [1.817, 6.063, 11.904], [0.94, 4.751, 11.595], [6.188, 0.344, 5.78], [8.029, 0.079, 7.625], [1.421, 7.861, 8.363], [0.113, 3.519, 10.993], [2.064, 2.247, 7.551], [4.922, 0.519, 8.132], [6.69, 1.568, 13.698], [10.311, 8.581, 6.54], [8.949, 4.845, 6.291], [3.718, 6.763, 8.998], [9.397, 8.017, 13.191], [7.044, 8.917, 12.188], [8.454, 4.594, 9.123], [4.105, 0.23, 9.516], [1.906, 10.106, 6.994], [2.13, 1.106, 6.417], [8.922, 1.248, 11.532], [5.07, 1.144, 6.632], [5.334, 5.141, 7.65], [1.943, -0.088, 14.53], [3.45, 9.962, 14.84], [5.947, 10.72, 14.244], [7.709, 5.929, 9.623], [7.746, 10.481, 6.019], [3.649, 1.097, 5.834], [9.071, 6.394, 5.786], [5.13, 5.284, 10.38], [5.177, 10.352, 10.715], [9.815, 1.931, 7.519], [0.899, 1.515, 5.419], [5.723, 2.815, 13.612], [9.45, 4.824, 7.848], [9.256, 0.728, 8.457], [8.181, 7.773, 7.946], [7.981, 8.925, 5.579], [3.346, 5.643, 12.19], [7.521, 1.478, 12.272], [8.751, 1.072, 5.302], [0.393, 7.947, 13.854], [6.442, 8.273, 9.704], [1.021, 2.93, 9.81], [2.874, 8.769, 20.423], [7.634, 8.963, 23.805], [4.732, 0.354, 16.246], [9.384, 6.379, 22.706], [5.881, 1.127, 22.703], [3.982, 5.312, 19.923], [5.882, 6.376, 22.707], [8.855, 0.864, 20.492], [7.521, 1.595, 19.269], [8.229, 10.082, 15.996], [0.592, 1.799, 17.628], [5.777, 5.989, 20.585], [2.381, 10.258, 24.174], [9.582, 8.039, 17.42], [0.637, 4.97, 22.226], [10.872, 5.469, 18.321], [0.633, 8.966, 23.805], [2.382, 6.377, 22.71], [0.629, 10.22, 22.221], [2.614, 3.662, 20.22], [4.285, 0.307, 18.249], [4.13, 10.215, 22.219], [0.633, 3.713, 23.807], [7.634, 2.24, 22.415], [2.38, 2.564, 24.231], [7.744, 3.517, 19.397], [7.486, 5.365, 19.826], [4.477, 6.702, 15.518], [10.621, 2.872, 19.164], [9.384, 7.814, 24.232], [2.46, 2.207, 17.876], [5.882, 10.256, 24.176], [7.872, 9.254, 20.43], [0.634, 7.496, 22.415], [1.201, 8.104, 18.84], [0.651, -0.023, 18.412], [9.38, 10.256, 24.18], [4.441, 9.847, 20.152], [9.384, 1.128, 22.705], [4.133, 8.963, 23.804], [1.178, 9.691, 20.212], [2.382, 7.817, 24.234], [5.75, 1.194, 20.406], [9.85, 8.7, 20.523], [7.634, 10.213, 22.22], [4.132, 7.489, 22.418], [5.928, 8.747, 20.585], [5.565, 9.085, 16.358], [1.16, 6.686, 13.212], [3.696, 2.202, 19.334], [0.632, 2.248, 22.412], [0.889, 8.84, 17.028], [2.512, 3.898, 14.055], [7.634, 7.49, 22.416], [9.38, 5.006, 24.177], [9.998, 7.167, 19.158], [7.452, 10.082, 18.695], [2.175, 6.073, 20.538], [5.883, 2.564, 24.23], [4.129, 4.963, 22.224], [0.785, 4.485, 20.125], [4.878, 3.766, 19.058], [7.63, 4.964, 22.222], [4.132, 2.24, 22.416], [5.88, 5.005, 24.179], [4.131, 3.712, 23.807], [9.384, 2.564, 24.233], [2.38, 1.129, 22.702], [2.554, 0.855, 20.539], [5.883, 7.815, 24.23], [7.633, 3.712, 23.805], [2.382, 5.007, 24.186], [7.414, 8.344, 17.341], [6.511, 1.325, 16.83], [7.955, 1.796, 14.829], [7.498, 5.537, 16.15], [3.525, 6.674, 16.752], [2.643, 5.456, 16.463], [5.714, 5.981, 13.062], [2.274, 2.643, 14.85], [8.88, 1.702, 17.226], [7.919, 1.044, 16.192], [4.2, 6.477, 18.12], [7.248, 6.954, 15.489], [4.733, 4.461, 14.462], [0.419, 7.535, 15.399], [2.736, 7.994, 16.736], [6.421, 4.552, 15.8], [3.581, 2.22, 15.546], [11.006, 5.255, 16.145], [7.463, 5.839, 17.682], [1.864, 1.445, 13.904], [8.894, 5.072, 15.762], [9.444, 5.699, 20.545], [5.696, 8.218, 14.41], [1.04, 2.94, 15.789]]}, "notes_on_the_results": {"known_limit": "The melt's height was fixed by an assumed volume for each oxide, mostly near its crystal's, so the added thickness largely repeats that input, and says little about which volumes suit a glass. Also, the blank's own HfO₂ opens about two Si–O–Si bridges a cell, and leaves about four more oxygens on one Si, so a gain in bridges against the blank needn't mean that a layer makes any. "}, "run_times": ["melt and quench of 2 cells with the learned potential PET-MAD, 64 runs (168 atoms): 2,067 to 4,628 s each on 4 vCPUs (AMD EPYC, Intel Xeon).", "r²SCAN relaxation, 128 runs (168 atoms): 126 to 1,154 s each on 16 vCPUs (AMD EPYC, Intel Xeon).", "HSE06 single point, 4 runs (168 atoms): 426 to 1,003 s each on 16 vCPUs (AMD EPYC, Intel Xeon)."]}